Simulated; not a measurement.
{"formula": "ScCuZn3", "space_group": "P2_1/m", "property": "optical response and colour of a metal", "method": {"name": "r²SCAN", "program": "dft", "known_error": "In our tests on 21 metals, its reflectance near 633 nm missed the measured one by 4 percentage points in the median, but by 19 to 28 in copper, TiN and AuAl₂, and in an earlier test by 38 in VN."}, "notes": ["The spectrum is that of independent particles, without local fields or spin–orbit coupling. The free electrons' damping isn't calculated, but taken as 0.1 eV. The transitions between bands are smeared by 0.1 eV, and their lifetimes, which would smooth peaks and dips, are left out.", "A reflectance is a flat surface's at normal incidence, and the colour is that of its mirror reflection in daylight. They and ε are means over polarisations. The film is free-standing and has that mean ε, and the sunlight is AM1.5G. The sphere is far smaller than the wavelength, and a value for a range is a mean over photon energy.", "r²SCAN puts the filled d bands of Cu too high, so any transitions from them begin too low, in a true metal by some tenths of an eV.", "The lowest plasmon is taken as the first energy at which ε₁ rises through zero with an ε₂ under 2, or under 5 if that zero is sharp. The strongest peak of energy loss can lie far higher. Over 8 eV ε₁ often grazes zero, so the plasmon can be many eV wide, and another zero could have counted. Its energy hasn't been tested against measurement."], "structure": {"cell": {"a": 5.005, "b": 5.102, "c": 6.526, "beta": 112}, "sites": [["Sc", "2e", 0.2124, 0.25, 0.1361], ["Cu", "2e", 0.624, 0.25, 0.9649], ["Zn", "2e", 0.681, 0.25, 0.6136], ["Zn", "4f", 0.21, 0.0041, 0.6871]], "relaxed_in": "r²SCAN", "starting_structure": "a calculated one from the Alexandria database"}, "values": {"unscreened_plasma_energy_of_free_electrons_eV": 4.49, "least_unscreened_plasma_energy_over_polarisations_eV": 4.17, "polarisation_of_plasmon_and_onset": "in the direction in which the crystal conducts best", "lowest_plasmon_eV": 12.62, "interband_onset_eV": null, "reflectance_percent": {"450 nm": 55, "550 nm": 58, "633 nm": 60, "650 nm": 61}, "permittivity_at_633_nm": {"ε1": -6.3, "ε2": 18}, "interband_ε2": {"0.5 eV": 100, "0.75 eV": 61, "1 eV": 46, "1.25 eV": 31, "1.5 eV": 23, "2 eV": 18, "3 eV": 14, "5 eV": 6.6}, "plasmonic_quality_−ε1/ε2_at_633_nm": 0.34, "colour_CIELAB": {"L*": 81, "a*": 0, "b*": 3, "C*": 3}, "sunlight_absorbed_by_an_opaque_piece_percent": 35, "daylight_through_a_10_nm_film_percent": 24, "width_of_hyperbolic_range_eV": 0.0, "absorption_of_a_small_sphere_in_water_um2_per_um3": {"400 to 700 nm": 16, "700 to 1350 nm": 4.6}, "mean_interband_ε2_from_800_to_2500_nm": 48}, "ground_state": {"method": "r²SCAN", "program": "dft", "energy_above_hull_meV_per_atom": 74, "magnetic_order": "none"}, "notes_on_the_results": {"notes": ["The free electrons' plasma energy is 4.49 eV (4.8 along b, 4.5 at 9° from a and 4.2 nearly perpendicular to the ab plane). The plasmon is given for light polarised in the direction in which the crystal conducts best. With the transitions between bands, the lowest plasmon lies at 12.62 eV, where that polarisation's ε₁ rises through zero and ε₂, with the free electrons' part, is 0.71.", "For light polarised in the direction in which the crystal conducts best, the ε₂ of the transitions between bands is already over 1 at 0.3 eV, the lowest energy that is looked at, so no onset is given. A clear window, in which it stays under 1 just above the plasmon, is looked for only where the plasmon lies under 5 eV.", "At 633 nm, by axis, ε is −11 + 17i nearly perpendicular to the bc plane, −8.7 + 21i along b and 1.2 + 18i at 3° from c. Depending on the polarisation, the reflectance runs from 51 to 66%, a contrast of 16 points by the unrounded values.", "The absorption of a small sphere of it in water has no strong, clear peak between 0.5 and 5 eV, but rises to 74 μm² per μm³ by 5 eV. The sphere's plasmon needs ε₁ near −3.5 and a small ε₂.", "From 1.79 eV to 2.45 eV, ε₁ is negative for one polarisation and positive for another, and that is the widest of several such stretches. But to count as hyperbolic it has to be larger in size than ε₂ in both, and no such range is 0.05 eV wide. Within that stretch it comes nearest at 2.20 eV, where ε is −8.2 + 13i nearly perpendicular to the bc plane and 3.5 + 19i at 4° from c."]}, "run_times": {"this_property": ["r²SCAN single point with independent-particle optics (10 atoms, 392 k-points, 196-point k-mesh for the optics, 126 bands, k·p interpolation between the k-points): 89 s on 4 vCPUs (AMD EPYC)."]}}